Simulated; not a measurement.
{"formula": "CuHg2GaTe4", "space_group": "I-42m", "property": "shifts of the vibrations at Γ with pressure", "method": {"name": "harmonic modes at Γ, from force constants by displacements in r²SCAN+rVV10, in cells with 1% less and more volume, with the shape and atoms relaxed", "program": "The DFT code, with our own scripts for the modes and their slopes", "known_error": "In our tests on 14 insulators without moments, half of 62 measured slopes, all under 10 cm⁻¹ per GPa, were met within 0.4, and nine in ten within 1.1."}, "notes": ["A Grüneisen parameter is −d ln ν/d ln V, and a slope is that times the frequency over the bulk modulus, both at zero pressure and 0 K.", "Under 50 cm⁻¹ neither a Grüneisen parameter nor a slope counts as a value, since a small error in the forces can change them much.", "In our tests, two codes' Grüneisen parameters differed by up to 0.15 for lines above 170 cm⁻¹, and mostly by up to 0.4 for those from 90 to 150, and none under 90 was compared. For a line near 90 cm⁻¹ that pressure softens fast, they were −5.9 and −4.4.", "Polar modes are taken at their transverse frequencies.", "In our tests on 20 non-magnetic metals in r²SCAN, 1.5 times the k-points along each axis changed the highest line's Grüneisen parameter by 3% or less in 18, and by 10 and 14% in the other two.", "The k-points can move a metal's low modes far: in our tests a denser mesh raised one by half in one metal, and made a large imaginary one real in another.", "The values leave out spin–orbit coupling.", "The remaining notes are on the crystal's structure and ground state.", "r²SCAN+rVV10 puts Cu's and Ag's filled d levels too high, so such a compound's gap is typically 0.6 to 1.1 eV too narrow, and can close."], "caution": "The crystal's structure or ground state is in some doubt; see the notes after the results.", "structure": {"cell": {"a": 6.214, "c": 12.686}, "sites": [["Cu", "2a", 0, 0, 0], ["Hg", "4d", 0, 0.5, 0.25], ["Ga", "2b", 0, 0, 0.5], ["Te", "8i", 0.245, 0.245, 0.1117]], "relaxed_in": "r²SCAN+rVV10", "starting_structure": "a calculated one, made by putting other elements into a structure from the Materials Project or the Crystallography Open Database and relaxing it with the learned potential PET-OMat"}, "values": {"highest_mode_slope_cm-1_per_GPa": 6.7, "highest_mode_gruneisen_parameter": 1.71, "least_gruneisen_parameter_of_modes_from_50_cm-1": -0.6, "modes": [{"frequency_cm-1": 29, "symmetry": "E", "allowed_in": "Raman and infrared", "gruneisen_parameter": null, "slope_cm-1_per_GPa": null, "kinetic_energy_and_motion": "Te 39%, Hg 39%"}, {"frequency_cm-1": 33, "symmetry": "B1", "allowed_in": "Raman", "gruneisen_parameter": null, "slope_cm-1_per_GPa": null, "kinetic_energy_and_motion": "Hg 80%, Te 20%"}, {"frequency_cm-1": 43, "symmetry": "E", "allowed_in": "Raman and infrared", "gruneisen_parameter": null, "slope_cm-1_per_GPa": null, "kinetic_energy_and_motion": "Hg 70%, Te 22%"}, {"frequency_cm-1": 69, "symmetry": "B2", "allowed_in": "Raman and infrared", "gruneisen_parameter": -0.6, "slope_cm-1_per_GPa": -0.8, "kinetic_energy_and_motion": "Te 48%, Cu 30%, Ga 22%"}, {"frequency_cm-1": 111, "symmetry": "B2", "allowed_in": "Raman and infrared", "gruneisen_parameter": 1.9, "slope_cm-1_per_GPa": 4.2, "kinetic_energy_and_motion": "Hg 60%, Te 30%"}, {"frequency_cm-1": 115, "symmetry": "E", "allowed_in": "Raman and infrared", "gruneisen_parameter": 1.6, "slope_cm-1_per_GPa": 3.7, "kinetic_energy_and_motion": "Te 38%, Cu 29%, Hg 27%"}, {"frequency_cm-1": 126, "symmetry": "A2", "allowed_in": "neither Raman nor infrared", "gruneisen_parameter": 1.5, "slope_cm-1_per_GPa": 3.9, "kinetic_energy_and_motion": "Te 100%"}, {"frequency_cm-1": 127, "symmetry": "E", "allowed_in": "Raman and infrared", "gruneisen_parameter": 1.7, "slope_cm-1_per_GPa": 4.3, "kinetic_energy_and_motion": "Te 74%, Hg 23%"}, {"frequency_cm-1": 130, "symmetry": "A1", "allowed_in": "Raman", "gruneisen_parameter": 1.8, "slope_cm-1_per_GPa": 4.6, "kinetic_energy_and_motion": "Te 100%"}, {"frequency_cm-1": 140, "symmetry": "A1", "allowed_in": "Raman", "gruneisen_parameter": 1.6, "slope_cm-1_per_GPa": 4.5, "kinetic_energy_and_motion": "Te 100%"}, {"frequency_cm-1": 158, "symmetry": "B2", "allowed_in": "Raman and infrared", "gruneisen_parameter": 2.5, "slope_cm-1_per_GPa": 8.1, "kinetic_energy_and_motion": "Cu 57%, Te 42%; stretches Cu–Te"}, {"frequency_cm-1": 159, "symmetry": "E", "allowed_in": "Raman and infrared", "gruneisen_parameter": 2.7, "slope_cm-1_per_GPa": 8.5, "kinetic_energy_and_motion": "Cu 49%, Te 47%; stretches Cu–Te"}, {"frequency_cm-1": 160, "symmetry": "B1", "allowed_in": "Raman", "gruneisen_parameter": 1.6, "slope_cm-1_per_GPa": 5.3, "kinetic_energy_and_motion": "Te 80%, Hg 20%"}, {"frequency_cm-1": 187, "symmetry": "B2", "allowed_in": "Raman and infrared", "gruneisen_parameter": 1.51, "slope_cm-1_per_GPa": 5.7, "kinetic_energy_and_motion": "Ga 68%, Te 31%; stretches Ga–Te"}, {"frequency_cm-1": 194, "symmetry": "E", "allowed_in": "Raman and infrared", "gruneisen_parameter": 1.71, "slope_cm-1_per_GPa": 6.7, "kinetic_energy_and_motion": "Ga 70%, Te 30%; stretches Ga–Te"}], "bulk_modulus_GPa": 49, "percent_change_of_axes_for_1_percent_of_volume": {"a": 0.35, "c": 0.3}}, "ground_state": {"method": "r²SCAN+rVV10", "program": "dft", "energy_above_hull_meV_per_atom": 13, "magnetic_order": "none"}, "notes_on_the_results": {"notes": ["A separate calculation of its harmonic spectrum, by frozen waves, found no imaginary mode at its own wavevectors.", "The remaining notes are on the crystal's structure and ground state.", "Another structure of this formula, one from Alexandria in space group I-4, lies 13 meV per atom below the crystal."]}, "run_times": {"this_property": ["r²SCAN+rVV10 relaxation in a fixed cell, 5 runs (8 atoms, 392 k-points): from 10 s (1 step) to 21 s (3 steps) on 16 vCPUs (AMD EPYC), summing to 81 s.", "r²SCAN+rVV10 finite-difference Γ-point phonons with their ground state, 3 runs (8 atoms, 392 k-points): 8.8 to 9.7 min each on 16 vCPUs (Intel Xeon), summing to 27 min.", "Together these used 7.7 vCPU-hours."]}}